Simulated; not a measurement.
{"material": "NiGa on c-BN(001)", "family": "contacts to nitride semiconductors", "design": {"semiconductor": "c-BN", "face": "(001)", "contact": "NiGa"}, "name": "NiGa on c-BN(001)", "semiconductor": "c-BN", "semiconductor_face": "(001)", "contact": "NiGa", "contact_structure": "CsCl type", "contact_space_group": "Pm-3m", "spin": "none, so any magnetic order is left out", "terminating_element": null, "segregated_element": null, "method": "Periodic cells of alternating semiconductor and contact, each with two interfaces and its own orientation of the contact, which takes the strain. The learned potential PET-MAD chose each cell's endings and arrangement. Our DFT code then relaxed all but the semiconductor's middle in r²SCAN (PAW, 480 eV). A barrier joins r²SCAN's Fermi level to the bulk's HSE06 band edges through the electrostatic potential in that middle, with spin–orbit coupling in the valence edge. It and the interface energy are means of the cell's two interfaces. The interface energy is against the bulk semiconductor and the strained contact, whose strain energy is the learned potential's, at the chemical potentials given, which are in the middle of any range that is left free, and against the pure element for any added atoms. That with no reservoir has each cell at the potentials that favour it least, of those that the two crystals allow. A relaxation has settled once its forces are under 0.12 eV/Å and the next step promises under 0.03 eV, or once they are under 0.35 eV/Å and two steps have gained under 0.03 eV.", "check_against_measurements": {"summary": "This method failed its comparison with measurements on such contacts. Against published electron barriers of 13 contacts on GaN and AlN, it was 1.16 eV off (root mean square), though studies of n-type and p-type layers differ by more than that among themselves. Within one study, the difference between two contacts was 1.00 eV off, which is worse than the 0.42 eV of predicting none. AlGaN₂, BN, most compounds and interface energies are unchecked. That comparison came before the search was made to favour stoichiometric faces, and a rerun of most of its cases was still worse than predicting none. The calculated gaps of GaN and AlN are 3.15 and 5.61 eV, against a measured 3.43 (Liu et al., MRS Proceedings) and 6.02 (Physical Review B 82, 075208, 2010). So these values are this method's, and aren't known to be a real contact's.", "properties": {}}, "notes": ["with one cell, the barrier is that of the arrangement found, and another search could give a different one", "every interface is clean and at 0 K; the search lets the outer 3 to 4 Å of each crystal mix, which for a reactive metal can take up most or all of the contact, as that may be only 11 Å thick", "the search is short and can miss the lowest arrangement, and the barriers have no image lowering or band bending", "the k-mesh is shifted to leave out the zone's centre, so states at a band's very edge aren't sampled; a negative barrier means that the Fermi level lies in the band, and its size is rough", "VASP supplied the band edges' small steps from the k-mesh to the true extrema, and the spin–orbit shift", "in choosing the cells, any more or less N than a stoichiometric face has was priced at whichever end of the semiconductor's range of chemical potentials favours it least"], "caution": "Some of these results are doubtful; see the notes after them.", "electron_barrier_eV": 3.37, "hole_barrier_eV": 2.41, "hse06_band_gap_eV": 5.78, "interface_energy_J_per_m2": 4.42, "interface_energy_with_no_reservoir_J_per_m2": 4.92, "values_are": "means over the cells", "cells_without_a_result": 0, "barrier_standard_error_eV": 0.27, "barrier_standard_error_is": "from the 0.27 eV by which such a contact's cells usually scatter", "chemical_potentials_against_the_elements_eV": {"B": -1.32, "N": -1.32, "Ni": -0.36, "Ga": -0.36}, "cells": [{"contact_face": "(100)", "contact_strains_percent": [-0.8, -0.8], "area_angstrom2": 32.6, "formula": "B45Ga20N46Ni18", "electron_barrier_eV": 3.37, "hole_barrier_eV": 2.41, "interface_energy_J_per_m2": 4.42, "k_mesh": [6, 6, 1], "largest_force_eV_per_angstrom": 0.423, "relaxation_settled": false, "thickest_mixed_layer_angstrom": 0.0, "contact_atoms": 38, "contact_atoms_over_3.6_angstrom_from_the_semiconductors": 22, "structure_from_the_learned_potential": {"lattice_angstrom": [[2.555, 5.11, 0.0], [-5.11, 2.555, 0.0], [1.033, -2.734, 31.336]], "species": ["Ga", "Ga", "Ga", "Ga", "Ni", "Ni", "Ni", "Ni", "Ga", "Ga", "Ga", "Ga", "Ni", "N", "N", "N", "B", "B", "B", "B", "B", "N", "N", "N", "N", "N", "B", "B", "B", "B", "B", "N", "N", "N", "N", "N", "B", "B", "B", "B", "B", "N", "N", "N", "N", "N", "B", "B", "B", "B", "B", "N", "N", "N", "N", "N", "B", "B", "B", "B", "B", "N", "N", "N", "N", "N", "B", "B", "B", "B", "B", "N", "N", "N", "N", "N", "B", "B", "B", "B", "B", "N", "N", "N", "N", "N", "B", "B", "B", "B", "B", "N", "N", "N", "N", "N", "B", "B", "B", "B", "B", "N", "N", "N", "Ni", "Ga", "Ga", "Ga", "Ga", "Ni", "Ni", "Ni", "Ni", "Ga", "Ga", "Ga", "Ga", "Ni", "Ni", "Ni", "Ni", "Ga", "Ga", "Ga", "Ga", "Ni", "Ni", "Ni", "Ni"], "cartesian_positions_angstrom": [[-1.015, 2.506, -12.827], [-3.659, 3.844, -12.781], [-2.371, 6.32, -12.724], [0.247, 5.057, -12.678], [-2.93, 1.96, -11.588], [0.763, 3.134, -11.334], [-1.759, 4.39, -11.242], [-0.29, 0.414, -11.076], [-1.198, 2.303, -9.976], [-1.488, 6.476, -9.681], [-3.641, 4.045, -9.594], [0.985, 4.461, -9.24], [-1.259, 4.482, -8.764], [-3.843, 2.58, -8.116], [1.276, 2.718, -8.078], [-1.28, 2.629, -8.079], [-2.545, 2.546, -7.271], [-0.011, 2.577, -7.26], [-2.648, 5.124, -7.196], [-0.2, 5.062, -7.164], [-4.844, 2.578, -7.088], [-0.008, 6.349, -6.362], [-0.013, 1.269, -6.334], [-2.545, 6.414, -6.324], [-2.579, 3.838, -6.296], [-0.001, 3.838, -6.287], [-1.286, 1.263, -5.423], [-1.298, 3.828, -5.4], [1.268, 3.85, -5.396], [-3.825, 3.842, -5.386], [-1.263, 6.385, -5.391], [-1.29, 2.545, -4.524], [1.271, 2.563, -4.51], [-3.83, 2.555, -4.508], [1.28, 5.114, -4.51], [-1.283, 5.112, -4.507], [-0.0, 5.112, -3.599], [-2.554, 2.552, -3.603], [-2.56, 5.113, -3.599], [0.0, 0.0, -3.597], [-0.012, 2.554, -3.608], [0.0, 6.387, -2.71], [-2.555, 3.832, -2.71], [-2.555, 6.387, -2.71], [0.0, 1.278, -2.71], [0.0, 3.832, -2.71], [1.278, 3.832, -1.807], [-1.278, 1.278, -1.807], [-1.278, 3.832, -1.807], [-1.278, 6.387, -1.807], [-3.832, 3.832, -1.807], [1.278, 5.11, -0.903], [-1.278, 2.555, -0.903], [-1.278, 5.11, -0.903], [-3.832, 2.555, -0.903], [-3.832, 5.11, -0.903], [-2.555, 5.11, 0.0], [0.0, 0.0, 0.0], [0.0, 2.555, 0.0], [0.0, 5.11, 0.0], [-2.555, 2.555, 0.0], [-2.555, 6.387, 0.903], [0.0, 1.278, 0.903], [0.0, 3.832, 0.903], [0.0, 6.387, 0.903], [-2.555, 3.832, 0.903], [-1.278, 3.832, 1.807], [-1.278, 6.387, 1.807], [-3.832, 3.832, 1.807], [1.278, 3.832, 1.807], [-1.278, 1.278, 1.807], [-1.278, 5.11, 2.71], [-3.832, 2.555, 2.71], [-3.832, 5.11, 2.71], [1.278, 5.11, 2.71], [-1.278, 2.555, 2.71], [0.002, 2.562, 3.603], [-0.002, 5.118, 3.612], [-2.557, 2.557, 3.606], [-2.554, 5.111, 3.607], [0.004, 0.001, 3.604], [-0.001, 1.285, 4.509], [-2.554, 6.387, 4.516], [-2.557, 3.828, 4.518], [0.006, 3.837, 4.519], [-2.57, 1.289, 4.526], [-1.27, 3.818, 5.393], [-3.841, 3.817, 5.393], [-1.283, 1.296, 5.399], [1.294, 3.843, 5.402], [-1.296, 6.387, 5.425], [1.285, 5.113, 6.289], [-1.282, 2.572, 6.306], [-3.812, 5.097, 6.323], [-1.282, 5.116, 6.338], [-3.868, 2.556, 6.358], [-2.536, 4.845, 7.094], [-0.044, 0.186, 7.169], [0.012, 2.636, 7.203], [0.027, 5.109, 7.263], [-2.571, 2.538, 7.282], [-2.482, 1.27, 8.081], [0.17, 3.824, 8.083], [-2.523, 3.837, 8.119], [-0.628, 1.252, 8.768], [1.917, 4.111, 9.227], [-1.063, 3.637, 9.589], [-3.742, 4.05, 9.687], [-0.245, 6.303, 9.978], [-2.137, 5.396, 11.078], [-0.711, 1.758, 11.247], [0.589, 4.341, 11.328], [-3.14, 2.927, 11.586], [-2.598, 7.413, 12.673], [1.219, 2.367, 12.728], [-1.256, 3.653, 12.783], [-0.038, 6.12, 12.821], [-1.975, 5.537, 14.231], [0.635, 4.257, 14.252], [-3.235, 2.971, 14.217], [-0.647, 1.686, 14.178], [-2.584, 7.459, 15.667], [-0.018, 6.174, 15.675], [-3.878, 4.887, 15.669], [-1.298, 3.599, 15.654], [-1.952, 5.495, 17.102], [0.607, 4.244, 17.118], [-3.22, 2.998, 17.083], [-0.662, 1.724, 17.157]]}, "structure_relaxed_in_r2scan": {"lattice_angstrom": [[2.555, 5.11, 0.0], [-5.11, 2.555, 0.0], [1.121, -2.816, 31.209]], "species": ["Ga", "Ga", "Ga", "Ga", "Ni", "Ni", "Ni", "Ni", "Ga", "Ga", "Ga", "Ga", "Ni", "N", "N", "N", "B", "B", "B", "B", "B", "N", "N", "N", "N", "N", "B", "B", "B", "B", "B", "N", "N", "N", "N", "N", "B", "B", "B", "B", "B", "N", "N", "N", "N", "N", "B", "B", "B", "B", "B", "N", "N", "N", "N", "N", "B", "B", "B", "B", "B", "N", "N", "N", "N", "N", "B", "B", "B", "B", "B", "N", "N", "N", "N", "N", "B", "B", "B", "B", "B", "N", "N", "N", "N", "N", "B", "B", "B", "B", "B", "N", "N", "N", "N", "N", "B", "B", "B", "B", "B", "N", "N", "N", "Ni", "Ga", "Ga", "Ga", "Ga", "Ni", "Ni", "Ni", "Ni", "Ga", "Ga", "Ga", "Ga", "Ni", "Ni", "Ni", "Ni", "Ga", "Ga", "Ga", "Ga", "Ni", "Ni", "Ni", "Ni"], "cartesian_positions_angstrom": [[-0.996, 2.56, -12.78], [-3.704, 3.959, -12.762], [-2.394, 6.417, -12.719], [0.242, 5.161, -12.662], [-2.958, 2.089, -11.538], [0.773, 3.265, -11.217], [-1.752, 4.449, -11.243], [-0.309, 0.457, -11.056], [-1.193, 2.335, -9.968], [-1.508, 6.46, -9.673], [-3.656, 4.013, -9.578], [1.044, 4.555, -9.032], [-1.283, 4.462, -8.781], [-3.856, 2.566, -8.127], [1.301, 2.701, -8.09], [-1.268, 2.621, -8.081], [-2.546, 2.541, -7.284], [-0.003, 2.57, -7.26], [-2.618, 5.118, -7.198], [-0.114, 5.067, -7.184], [-4.943, 2.581, -7.15], [-0.022, 6.357, -6.357], [-0.002, 1.279, -6.327], [-2.543, 6.405, -6.331], [-2.556, 3.837, -6.31], [0.002, 3.832, -6.29], [-1.287, 1.262, -5.446], [-1.286, 3.827, -5.406], [1.277, 3.844, -5.406], [-3.818, 3.829, -5.415], [-1.277, 6.388, -5.406], [-1.277, 2.538, -4.526], [1.273, 2.55, -4.52], [-3.822, 2.556, -4.505], [1.276, 5.117, -4.514], [-1.284, 5.114, -4.507], [-0.003, 5.11, -3.612], [-2.544, 2.553, -3.613], [-2.562, 5.112, -3.611], [-0.0, 0.0, -3.614], [-0.002, 2.554, -3.616], [0.0, 6.387, -2.71], [-2.555, 3.832, -2.71], [-2.555, 6.387, -2.71], [0.0, 1.278, -2.71], [0.0, 3.832, -2.71], [1.278, 3.832, -1.807], [-1.278, 1.278, -1.807], [-1.278, 3.832, -1.807], [-1.278, 6.387, -1.807], [-3.832, 3.832, -1.807], [1.278, 5.11, -0.903], [-1.278, 2.555, -0.903], [-1.278, 5.11, -0.903], [-3.832, 2.555, -0.903], [-3.832, 5.11, -0.903], [-2.555, 5.11, 0.0], [0.0, 0.0, 0.0], [0.0, 2.555, 0.0], [0.0, 5.11, 0.0], [-2.555, 2.555, 0.0], [-2.555, 6.387, 0.903], [0.0, 1.278, 0.903], [0.0, 3.832, 0.903], [0.0, 6.387, 0.903], [-2.555, 3.832, 0.903], [-1.278, 3.832, 1.807], [-1.278, 6.387, 1.807], [-3.832, 3.832, 1.807], [1.278, 3.832, 1.807], [-1.278, 1.278, 1.807], [-1.278, 5.11, 2.71], [-3.832, 2.555, 2.71], [-3.832, 5.11, 2.71], [1.278, 5.11, 2.71], [-1.278, 2.555, 2.71], [0.002, 2.558, 3.609], [-0.001, 5.112, 3.616], [-2.557, 2.555, 3.61], [-2.555, 5.106, 3.613], [0.0, 0.0, 3.61], [-0.006, 1.281, 4.508], [-2.552, 6.385, 4.512], [-2.558, 3.825, 4.514], [-0.003, 3.833, 4.515], [-2.572, 1.285, 4.518], [-1.277, 3.82, 5.416], [-3.84, 3.828, 5.407], [-1.29, 1.284, 5.412], [1.288, 3.838, 5.407], [-1.294, 6.395, 5.44], [1.28, 5.106, 6.299], [-1.278, 2.559, 6.31], [-3.819, 5.099, 6.323], [-1.282, 5.115, 6.331], [-3.859, 2.571, 6.354], [-2.537, 4.929, 7.137], [-0.036, 0.123, 7.186], [0.006, 2.612, 7.197], [0.014, 5.109, 7.259], [-2.571, 2.548, 7.283], [-2.495, 1.269, 8.076], [0.146, 3.806, 8.088], [-2.547, 3.859, 8.128], [-0.653, 1.286, 8.777], [1.992, 4.074, 9.041], [-1.096, 3.653, 9.574], [-3.764, 4.072, 9.67], [-0.228, 6.305, 9.964], [-2.107, 5.418, 11.056], [-0.674, 1.748, 11.241], [0.698, 4.34, 11.223], [-3.04, 2.955, 11.536], [-2.516, 7.42, 12.668], [1.289, 2.388, 12.717], [-1.166, 3.702, 12.757], [-0.016, 6.101, 12.778], [-1.918, 5.542, 14.198], [0.725, 4.27, 14.202], [-3.131, 2.986, 14.131], [-0.62, 1.701, 14.004], [-2.508, 7.501, 15.594], [0.078, 6.193, 15.614], [-3.85, 4.892, 15.609], [-1.206, 3.577, 15.595], [-1.881, 5.499, 17.014], [0.683, 4.276, 17.076], [-3.149, 3.029, 17.004], [-0.58, 1.696, 17.2]]}}], "notes_on_the_results": {"notes": ["the relaxation of cell 1 stopped before it had settled, so those values aren't a fully relaxed interface's", "the search could add or remove atoms at the chemical potentials given, as if from a reservoir, and the interface energy includes what that gained; had the two crystals been their only source, with pure elements left over, the same cells would give 4.92 J/m², or less if those elements reacted in turn"]}, "run_times": ["structure search with the learned potential PET-MAD (129 atoms): 612 s on 16 vCPUs (Intel Xeon).", "r²SCAN relaxation in our DFT code (129 atoms): 178 s on 16 vCPUs (AMD EPYC).", "r²SCAN single point in our DFT code (129 atoms): 520 s on 16 vCPUs (AMD EPYC)."]}